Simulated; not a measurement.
{"material": "amorphous Y₆₂Sc₃₈ oxide", "family": "amorphous high-κ oxides", "design": {"base": "Y", "second": "Sc", "second_percent": 38, "third": null, "third_percent": 0, "fourth": null, "fourth_percent": 0, "nitrogen": 0}, "nominal_atomic_percent": {"O": 60.0, "Sc": 15.2, "Y": 24.8}, "method": "One cell of this glass, which learned potentials quenched from the melt and DFT then relaxed. One cell's values scatter about the glass's. Springs kept the hot anions from pairing. So fast a quench leaves more disorder than a real glass has, and the composition may really crystallise or unmix. VASP then calculated the cells in r²SCAN+rVV10 at one k-point, without spin. A cell counts as relaxed if no force is over 0.15 eV/Å. A learned potential proposes how the ions follow a strain or a field, and directions in which it slides are pinned. That can leave one cell's modulus a fifth too high. The moduli are Voigt's averages, an upper bound. Neighbours are counted within 1.32 times the cation's usual distance to its three nearest anions, and their means are over the cations. The mean bond length averages each kind of bond's median. The formation energy is from the elements' crystals and molecules, whose runs had their own cutoff and k-meshes, with no correction. The electrons' responses are plain r²SCAN's. The spectrum is of independent electrons on a finer mesh, with the empty bands raised by HSE06's shift. Tauc's line is fitted where α is 30,000 to 200,000 per cm, and no gap is given where it ends well below the cells' lowest transitions. The index is at 633 nm, from ε∞ in a finite field, with that spectrum's dispersion.", "check_against_measurements": {"summary": "Against measurements on dense films and bulk glasses of oxides and oxynitrides, this method's mean error, and its root-mean-square error in a change, were: density 1% low and 5% (45 cases); Young's modulus 18% low and 21% (29 cases); index 1% high and 3% (34 cases); dielectric constant κ 3% low and 37% (76 cases); Tauc gap 13% low and 23% (31 cases, and 1 with no value). Over amorphous materials of all sorts, they were 1% high and 2% for 50 bond lengths, and 1% high and 13% for 53 coordination numbers. No formation energy or thermal conductivity was compared.", "properties": {"density": {"bar": "met", "least_change_taken_as_resolved": "12%"}, "Young's modulus": {"bar": "missed, with an error in a change of 21% (23% among films), against a bar of 11% and 64% for predicting no change", "least_change_taken_as_resolved": "26%"}, "refractive index": {"bar": "missed, with an error in a change of 4.1% among films, against a bar of 3.5% and 19% for predicting no change", "least_change_taken_as_resolved": "7%"}, "dielectric constant κ": {"bar": "missed, with an error in a change of 37% (45% among films), against a bar of 15% and 90% for predicting no change", "least_change_taken_as_resolved": "57%"}, "Tauc gap": {"bar": "missed, with an error in a change of 23%, against a bar of 9% and 39% for predicting no change", "least_change_taken_as_resolved": "26%"}, "mean bond length": {"bar": "missed, with an error in a change of 2.7% among films, against a bar of 2% and 22% for predicting no change", "least_change_taken_as_resolved": "4%"}, "mean coordination number": {"bar": "missed, with an error in a change of 13% (15% among films), against a bar of 10% and 69% for predicting no change", "least_change_taken_as_resolved": "17%"}}}, "atoms_in_the_cell": {"O": 60, "Sc": 15, "Y": 25}, "density_g_per_cm3": 4.668, "youngs_modulus_gpa": 130.806, "mean_coordination": 5.975, "mean_bond_length_angstrom": 2.221, "formation_energy_ev_per_atom": -3.798, "static_dielectric_constant": 17.828, "refractive_index": 2.021, "tauc_gap_ev": 5.374, "bulk_modulus_gpa": 110.229, "shear_modulus_gpa": 50.224, "electronic_dielectric_constant": 3.963, "hse06_gap_between_levels_at_gamma_ev": 5.171, "failures": [], "structure_from_the_learned_potential": {"cubic_cell_side_angstrom": 11.121, "positions_angstrom": {"O": [[0.058, 7.43, 0.278], [7.548, 7.625, 4.149], [5.717, 2.505, 0.655], [7.3, 10.559, 4.669], [10.372, 5.504, 6.518], [7.215, 1.99, 6.061], [1.404, 3.176, 6.587], [7.866, 4.357, 7.194], [4.904, 5.228, 2.34], [8.04, 6.921, 7.556], [9.825, 5.563, 3.832], [6.026, 2.818, 8.876], [2.574, 7.281, 2.26], [5.449, 9.065, 6.428], [6.893, 4.758, 4.373], [5.39, 5.141, 10.56], [10.208, 10.366, 7.956], [3.787, 4.126, 5.298], [5.781, 7.817, 2.043], [7.58, 4.587, 1.535], [1.299, 6.498, 4.699], [8.42, 7.401, 1.5], [1.781, 9.899, 10.58], [2.002, 6.106, 7.444], [3.614, 1.14, 10.334], [7.543, 0.425, 8.261], [5.396, 7.954, 10.317], [8.418, 8.047, 9.922], [10.789, 2.229, 1.86], [7.868, 10.801, 10.901], [8.131, 5.314, 9.898], [8.255, 2.242, 10.267], [1.821, 8.875, 6.32], [1.412, 4.479, 3.062], [0.794, 2.821, 10.484], [4.798, 10.906, 8.542], [3.959, 7.505, 4.731], [1.591, 1.052, 4.703], [2.856, 8.134, 8.958], [7.897, 2.047, 2.831], [4.583, 1.917, 3.567], [10.112, 2.605, 4.6], [0.112, 8.611, 3.14], [1.564, 10.96, 2.047], [1.612, 0.686, 8.141], [2.905, 3.369, 8.759], [5.233, 10.485, 0.62], [10.982, 5.007, 9.231], [9.786, 8.143, 5.934], [4.404, 1.685, 6.511], [3.975, 10.125, 3.563], [2.661, 2.444, 1.312], [10.071, 0.042, 4.941], [10.484, 5.004, 1.154], [9.743, 10.69, 2.369], [4.91, 5.671, 7.387], [10.997, 7.751, 8.404], [2.479, 5.236, 0.097], [10.548, 0.119, 10.842], [10.016, 2.155, 8.061]], "Sc": [[7.022, 3.868, 10.79], [9.312, 5.366, 8.213], [0.464, 7.223, 6.368], [3.083, 4.559, 7.194], [9.326, 0.418, 9.294], [3.238, 2.141, 4.985], [0.165, 0.836, 3.283], [8.364, 1.214, 4.609], [9.356, 6.476, 0.054], [7.882, 2.49, 8.032], [7.015, 6.362, 2.619], [9.206, 8.519, 8.025], [0.621, 3.266, 8.656], [1.079, 3.769, 1.145], [3.47, 1.394, 8.306]], "Y": [[2.253, 8.863, 3.958], [7.038, 8.88, 0.41], [3.259, 5.682, 3.762], [1.353, 6.533, 9.713], [3.848, 3.45, 10.775], [1.493, 0.949, 11.109], [8.444, 6.147, 5.479], [0.108, 9.496, 1.041], [3.775, 7.748, 6.917], [5.948, 3.87, 6.181], [5.675, 8.898, 4.211], [0.366, 6.516, 2.514], [9.251, 9.252, 4.131], [3.941, 9.684, 10.129], [6.382, 6.458, 9.001], [0.318, 4.334, 5.04], [9.35, 3.832, 2.67], [1.157, 9.633, 8.406], [6.0, 3.319, 2.703], [6.147, 0.893, 10.163], [8.95, 1.073, 1.056], [4.254, 6.637, 0.808], [0.127, 1.109, 6.432], [6.047, 0.031, 6.68], [3.896, 0.522, 2.039]]}}, "structure_relaxed_by_dft": {"cubic_cell_side_angstrom": 11.112, "positions_angstrom": {"O": [[0.095, 7.42, 0.275], [7.526, 7.609, 4.163], [5.726, 2.511, 0.655], [7.288, 10.536, 4.655], [10.347, 5.483, 6.529], [7.224, 1.975, 6.049], [1.399, 3.158, 6.583], [7.824, 4.369, 7.214], [4.879, 5.214, 2.316], [8.028, 6.938, 7.58], [9.794, 5.554, 3.843], [5.993, 2.795, 8.799], [2.573, 7.283, 2.245], [5.427, 9.048, 6.417], [6.858, 4.74, 4.389], [5.375, 5.122, 10.542], [10.237, 10.379, 7.935], [3.746, 4.123, 5.288], [5.8, 7.803, 2.02], [7.575, 4.592, 1.543], [1.291, 6.507, 4.69], [8.47, 7.419, 1.527], [1.796, 9.879, 10.572], [1.971, 6.092, 7.435], [3.632, 1.142, 10.345], [7.551, 0.403, 8.239], [5.438, 7.947, 10.289], [8.547, 8.101, 9.942], [10.786, 2.221, 1.846], [7.874, 10.813, 10.862], [8.106, 5.354, 9.913], [8.238, 2.262, 10.228], [1.82, 8.863, 6.32], [1.388, 4.47, 3.068], [0.808, 2.818, 10.466], [4.804, 10.907, 8.535], [3.943, 7.491, 4.715], [1.58, 1.024, 4.702], [2.883, 8.108, 8.956], [7.888, 2.054, 2.821], [4.571, 1.928, 3.578], [10.119, 2.576, 4.578], [0.109, 8.62, 3.139], [1.549, 10.948, 2.041], [1.645, 0.678, 8.127], [2.89, 3.376, 8.765], [5.259, 10.468, 0.61], [10.948, 5.021, 9.254], [9.767, 8.132, 5.942], [4.404, 1.707, 6.504], [3.971, 10.13, 3.56], [2.652, 2.439, 1.335], [10.061, 0.012, 4.928], [10.471, 5.005, 1.154], [9.699, 10.677, 2.355], [4.873, 5.652, 7.377], [11.002, 7.748, 8.393], [2.465, 5.221, 0.117], [10.543, 0.124, 10.83], [10.009, 2.158, 8.055]], "Sc": [[7.029, 3.889, 10.805], [9.283, 5.391, 8.228], [0.452, 7.215, 6.369], [3.05, 4.546, 7.188], [9.319, 0.421, 9.284], [3.21, 2.139, 4.989], [0.151, 0.823, 3.282], [8.359, 1.196, 4.591], [9.384, 6.495, 0.047], [7.884, 2.48, 8.014], [7.044, 6.372, 2.617], [9.216, 8.538, 8.008], [0.6, 3.277, 8.65], [1.076, 3.774, 1.138], [3.485, 1.41, 8.311]], "Y": [[2.243, 8.867, 3.957], [7.078, 8.881, 0.393], [3.246, 5.668, 3.745], [1.363, 6.527, 9.706], [3.837, 3.451, 10.788], [1.499, 0.942, 11.105], [8.4, 6.117, 5.499], [0.099, 9.485, 1.025], [3.758, 7.723, 6.898], [5.9, 3.812, 6.212], [5.658, 8.882, 4.2], [0.352, 6.521, 2.519], [9.235, 9.215, 4.109], [3.966, 9.67, 10.116], [6.328, 6.414, 8.959], [0.307, 4.329, 5.043], [9.351, 3.823, 2.67], [1.179, 9.622, 8.404], [5.99, 3.329, 2.721], [6.138, 0.908, 10.148], [8.94, 1.082, 1.046], [4.253, 6.645, 0.804], [0.125, 1.075, 6.433], [6.045, 0.024, 6.67], [3.907, 0.535, 2.031]]}}, "run_times": ["melt and quench on the learned potential PET-MAD-S 1.6 (with VASP's single points, to correct its pressure), 6 runs (100 atoms): 7,467 to 12,871 s each on 4 vCPUs (AMD EPYC, Intel Xeon).", "r²SCAN+rVV10 relaxation in VASP, 6 runs (100 atoms): 465 to 2,343 s each on 16 vCPUs (AMD EPYC, Intel Xeon).", "r²SCAN response to a field in VASP, 4 runs (100 atoms): 1,299 to 4,365 s each on 16 vCPUs (AMD EPYC, Intel Xeon).", "r²SCAN+rVV10 force constants in VASP, 4 runs (100 atoms): 699 to 1,266 s each on 16 vCPUs (AMD EPYC).", "r²SCAN+rVV10 elastic constants in VASP, 6 runs (100 atoms): 940 to 3,352 s each on 16 vCPUs (AMD EPYC).", "HSE06 levels in VASP, 4 runs (100 atoms): 305 to 575 s each on 16 vCPUs (Intel Xeon).", "r²SCAN optical spectrum in VASP, 4 runs (100 atoms): 735 to 1,351 s each on 16 vCPUs (AMD EPYC, Intel Xeon)."]}